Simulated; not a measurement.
{"formula": "Li2PbNpBr8", "space_group": "P-1", "property": "magnetic ground state among collinear orders", "method": {"name": "r²SCAN+rVV10", "program": "dft", "known_error": "On compounds of Ce, Yb and the actinides in our tests, it told rightly whether a magnet has a net moment or is an antiferromagnet in 29 of 41, and gave moments to 30 of 43 that have no magnetic order."}, "notes": ["The moments are spins alone, and a site's is that within a sphere whose radius is about 0.4 of its atom's shortest bond.", "A label such as Br2 counts that element's sites, in the structure's order.", "The values with spin–orbit coupling rest on a further run, with no atom moved and the spins started along c. All the others leave it out. A small change in an actinide's spin doesn't show that the coupling matters little.", "A partly filled 5f shell has several states in r²SCAN, and a calculation can end in one that is up to 0.1 eV per atom above the lowest, with another gap and another ranking of the magnetic orders.", "The moments on neptunium are the spins alone, without the orbital moment, which opposes the spin and is usually as large or larger. The real moments on neptunium, and their order, may be quite different, or they may vanish.", "r²SCAN puts the filled 5f levels of neptunium too high and the empty ones too low, so the real gap may be much wider than r²SCAN's, as it was by 1.5 to 2 eV in our tests of three dioxides."], "caution": "Some of these results are doubtful; see the notes after them.", "values": {"magnetic_order": "ferromagnetic", "kind_of_order_is_decided_in_this_method": false, "net_moment_μB_per_formula_unit": 3.0, "magnetisation_T": 0.093, "site_moments_μB": {"Np": 2.97, "Br2": -0.03, "Br3": -0.03}, "with_spin_orbit": {"sizes_of_spin_moments_μB": {"Np": 2.82}, "net_spin_moment_μB_per_formula_unit": 2.88}, "without_it_on_the_same_k_points": {"sizes_of_spin_moments_μB": {"Np": 2.97}, "net_spin_moment_μB_per_formula_unit": 3.0}, "list_of_orders": [{"order": "spins opposed in none of the Np–Np pairs at 6.77 Å, all at 6.88 Å and none at 8.70 Å", "energy_meV_per_magnetic_atom": -0.1}, {"order": "spins opposed in all of the Np–Np pairs at 6.77 Å, all at 6.88 Å and none at 8.70 Å", "energy_meV_per_magnetic_atom": -0.1}, {"order": "spins opposed in all of the Np–Np pairs at 6.77 Å, none at 6.88 Å and none at 8.70 Å", "energy_meV_per_magnetic_atom": -0.1}, {"order": "spins opposed in all of the Np–Np pairs at 6.77 Å, all at 6.88 Å and all at 8.70 Å", "energy_meV_per_magnetic_atom": -0.1}, {"order": "parallel spins", "energy_meV_per_magnetic_atom": 0}]}, "structure": {"cell": {"a": 6.766, "b": 6.878, "c": 8.703, "alpha": 71.86, "beta": 89.97, "gamma": 78.56}, "sites": [["Li", "2i", 0.4611, 0.3475, 0.176], ["Pb", "1a", 0, 0, 0], ["Np", "1b", 0, 0, 0.5], ["Br", "2i", 0.0957, 0.269, 0.2035], ["Br", "2i", 0.126, 0.2351, 0.6709], ["Br", "2i", 0.3775, 0.7531, 0.5399], ["Br", "2i", 0.4151, 0.7369, 0.0695]], "relaxed_in": "r²SCAN+rVV10", "starting_structure": "a calculated one from the Alexandria database"}, "ground_state": {"method": "r²SCAN+rVV10", "program": "dft", "energy_above_hull_meV_per_atom": 45}, "notes_on_the_results": {"notes": ["By their coarse meshes of k-points, the list's energies can be several meV off.", "The lowest orders that were compared lie within 1 meV per magnetic atom of each other, so in this method the crystal would order only below about 10 K, if at all, unless other pairs of spins couple more strongly.", "The magnetic order is undecided, since the lowest states are too close to rank with confidence. One of them has opposed spins and no net moment, and the values are for another.", "No state is clearly lower than this one, of those found from nine collinear starts. The list's distances and energies, per Np, are from rougher runs with fewer k-points, on the structure relaxed from parallel spins. With the full k-points, and relaxed only where that promised a gain, the best other state (spins opposed in all of the pairs at 6.77 Å, all at 6.88 Å and none at 8.70 Å) lies 0.1 meV per Np lower. That is so slight that parallel spins are shown by convention. The gap depends on the order: in r²SCAN+rVV10 and on the same k-points, another state, with opposed spins and no net moment, has a gap that is 0.05 eV wider. In the rougher runs, an opposed order at 0.0 meV per Np has a gap in r²SCAN+rVV10 that is 0.15 eV wider than parallel spins'. The list leaves out further states, from 0.0 up."]}}